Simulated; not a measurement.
{"formula": "MnFe2Ir", "space_group": "P4/mmm", "property": "Bader charges", "method": {"name": "r²SCAN, with Bader's analysis of the density", "program": "our DFT code", "known_error": "In our tests on over 100 crystals, our DFT code's and VASP's mean charges of an element differed by 0.01 e in the median, and by about 0.3 e at most, in perchlorates, where our DFT code's match a calculation with all the electrons."}, "notes": ["A Bader charge is not an oxidation state: in a salt it's usually smaller, and in an alloy it also counts how the atoms share the space.", "Our own script averages the atoms' charges, and gives any maximum of the density on a bond between two like atoms of a non-metal or metalloid to those atoms.", "Electrons between the atoms, as in an electride, count as an atom's unless the density has a maximum there.", "The values leave out spin–orbit coupling.", "The remaining notes are on the crystal's structure and ground state.", "r²SCAN puts the magnetic metals Cr, Fe and Co too low in energy beside many of their compounds, so one that has been made can seem unstable, most of all where that element is among its competing phases.", "r²SCAN can give a metal moments that are too large, or that the real one lacks, and can choose the wrong order."], "structure": {"cell": {"a": 3.653, "c": 3.851}, "sites": [["Mn", "1a", 0, 0, 0], ["Fe", "2e", 0, 0.5, 0.5], ["Ir", "1c", 0.5, 0.5, 0]], "relaxed_in": "r²SCAN", "starting_structure": "a calculated one from the Alexandria database"}, "values": {"mean_charges_e": {"Mn": 0.7, "Fe": 0.3, "Ir": -1.29}, "mean_basin_volumes_Å3": {"Mn": 10.2, "Fe": 11.1, "Ir": 18.9}}, "ground_state": {"method": "r²SCAN", "program": "our DFT code", "energy_above_hull_meV_per_atom": 51, "magnetic_order": "ferrimagnetic"}, "run_times": {"this_property": ["Our DFT code, r²SCAN single point with Bader charges (4 atoms, 3,888 k-points, spin-polarised): 78 s on 4 vCPUs (AMD EPYC)."]}}